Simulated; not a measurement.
{"formula": "HfTe2", "space_group": "P-3m1", "property": "relaxed structure and ground state", "method": {"name": "B3LYP", "program": "dft", "in_general": "The crystal is relaxed with density functional theory in a plane-wave PAW code, using B3LYP, a hybrid functional that was fitted to molecules, with a fifth of exact exchange, with spin. DFT starts from a learned potential's guess (PET-MAD or PET-OMat) where that lies near the starting structure, and from the starting structure too where the guess goes far. A few collinear magnetic orders are tried wherever a moment survives, and the relaxation keeps the starting symmetry unless such an order lowers it. All this is at 0 K, for perfectly ordered crystals, without zero-point energy, spin–orbit coupling, a Hubbard U or long-range dispersion forces. Here r²SCAN relaxes each crystal first and searches its magnetic orders. B3LYP then relaxes it again on a coarser k-mesh, and its energy is corrected to the usual mesh by the change that r²SCAN shows between the two. In HSE06, where we tested it, that leaves an error of about 2 meV per atom in an insulator, and up to 20 in a metal. Where both functionals give a crystal no moments and a gap of over 0.15 eV, and r²SCAN shows that the coarser mesh displaces its structure, that is corrected in the same way.", "caveats": ["Spin–orbit coupling, which is left out, may narrow this gap. In our tests on 257 tellurides, pooled over methods from PBE and r²SCAN to hybrids and G₀W₀, it took 0.2 eV off the gap in the median, and up to 0.6."]}, "caution": "Some of these results are doubtful; see the notes after them.", "structure": {"cell": {"a": 4.102, "c": 11.42}, "sites": [["Hf", "1a", 0, 0, 0], ["Te", "2d", "1/3", "2/3", 0.1506]], "relaxed_in": "B3LYP", "starting_structure": "a calculated one from the Materials Project", "before_relaxation": {"space_group": "P-3m1", "cell": {"a": 3.992, "c": 7.032}, "sites": [["Hf", "1a", 0, 0, 0], ["Te", "2d", "1/3", "2/3", 0.2473]]}}, "values": {"volume_Å3_per_atom": 55.47, "density_g_per_cm3": 4.33, "formation_energy_eV_per_atom": -1.032, "band_gap_eV": 0.98, "least_direct_gap_eV": 1.64, "magnetic_order": "none"}, "notes_on_the_results": {"notes": ["Relaxed HfTe₂: space group P-3m1, 3 atoms in the primitive cell, 55.47 Å³ per atom, 4.33 g/cm³", "Neighbours: Hf has 6 Te at 2.93 Å [HfTe₆ octahedron]. Te has 3 Hf at 2.93 Å.", "The strongest bonds, judged by their lengths, form layers.", "Formation energy: −1.032 eV per atom, from hcp Hf (space group P6_3/mmc) and trigonal Te (space group P3_121).", "Magnetism: no moments. No lower state with moments came from a search in r²SCAN.", "r²SCAN had relaxed the crystal to 32.53 Å³ per atom.", "Band gap (B3LYP): 0.98 eV, indirect, from Γ to L. The least direct gap is 1.64 eV, at Γ. Spin–orbit coupling, which is left out, may narrow this gap. In our tests on 257 tellurides, pooled over methods from PBE and r²SCAN to hybrids and G₀W₀, it took 0.2 eV off the gap in the median, and up to 0.6. On this structure r²SCAN's gap is 0.32 eV, and its least direct gap is 0.96 eV."], "on_the_method": {"caveats": ["Its layers, chains or molecules are all but unbound in this functional, so its volume probably depends on where the relaxation stopped."]}}, "run_times": {"this_calculation": ["r²SCAN single point, 6 runs (3 atoms): from 4 s (375 k-points, light settings) to 11 s (1,536 k-points) on 4 vCPUs (AMD EPYC), summing to 41 s.", "r²SCAN relaxation (3 atoms, 450 k-points, 8 steps): 16 s on 4 vCPUs (AMD EPYC).", "r²SCAN relaxation (3 atoms, 2,890 k-points, 4 steps): 13 s on 16 vCPUs (AMD EPYC).", "B3LYP relaxation, 2 runs (3 atoms): 24 s (144 k-points, 2 steps) and 4.4 min (288 k-points, 22 steps) on 16 vCPUs (AMD EPYC).", "r²SCAN single point with band energies, 3 runs (3 atoms, 144 k-points): from 4 s (bands at 26 k-points) to 8 s (bands at 122 k-points) on 4 vCPUs (AMD EPYC), summing to 16 s.", "B3LYP single point (3 atoms, 144 k-points): 9 s on 16 vCPUs (AMD EPYC).", "B3LYP single point with band energies (3 atoms, 144 k-points, bands at 1 k-point): 15 s on 16 vCPUs (AMD EPYC).", "Together these used 91 vCPU-minutes."]}}